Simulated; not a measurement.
{"material": "amorphous Ge₇₃Ga₁₈Ta₉ oxide", "family": "optical oxide films and glasses", "design": {"base": "Ge", "second": "Ta", "second_percent": 9, "third": "Ga", "third_percent": 18, "fourth": null, "fourth_percent": 0}, "nominal_atomic_percent": {"Ga": 6.09, "Ge": 24.7, "O": 66.16, "Ta": 3.05}, "method": "One cell of this glass, which learned potentials quenched from the melt and DFT then relaxed. One cell's values scatter about the glass's. Springs kept the hot anions from pairing. So fast a quench leaves more disorder than a real glass has, and the composition may really crystallise or unmix. VASP then calculated the cells in r²SCAN+rVV10 at one k-point, without spin. A cell counts as relaxed if no force is over 0.15 eV/Å. A learned potential proposes how the ions follow a strain or a field, and directions in which it slides are pinned. That can leave one cell's modulus a fifth too high. The moduli are Voigt's averages, an upper bound. Neighbours are counted within 1.32 times the cation's usual distance to its three nearest anions, and their means are over the cations. The mean bond length averages each kind of bond's median. The formation energy is from the elements' crystals and molecules, whose runs had their own cutoff and k-meshes, with no correction. The electrons' responses are plain r²SCAN's. The spectrum is of independent electrons on a finer mesh, with the empty bands raised by HSE06's shift. Tauc's line is fitted where α is 30,000 to 200,000 per cm, and no gap is given where it ends well below the cells' lowest transitions. The index is at 633 nm, from ε∞ in a finite field, with that spectrum's dispersion.", "check_against_measurements": {"summary": "Against measurements on dense films and bulk glasses of oxides and oxynitrides, this method's mean error, and its root-mean-square error in a change, were: density 1% low and 5% (45 cases); Young's modulus 18% low and 21% (29 cases); index 1% high and 3% (34 cases); dielectric constant κ 3% low and 37% (76 cases); Tauc gap 13% low and 23% (31 cases, and 1 with no value). Over amorphous materials of all sorts, they were 1% high and 2% for 50 bond lengths, and 1% high and 13% for 53 coordination numbers. No formation energy or thermal conductivity was compared.", "properties": {"density": {"bar": "met", "least_change_taken_as_resolved": "12%"}, "Young's modulus": {"bar": "missed, with an error in a change of 21% (23% among films), against a bar of 11% and 64% for predicting no change", "least_change_taken_as_resolved": "26%"}, "refractive index": {"bar": "missed, with an error in a change of 4.1% among films, against a bar of 3.5% and 19% for predicting no change", "least_change_taken_as_resolved": "7%"}, "dielectric constant κ": {"bar": "missed, with an error in a change of 37% (45% among films), against a bar of 15% and 90% for predicting no change", "least_change_taken_as_resolved": "57%"}, "Tauc gap": {"bar": "missed, with an error in a change of 23%, against a bar of 9% and 39% for predicting no change", "least_change_taken_as_resolved": "26%"}, "mean bond length": {"bar": "missed, with an error in a change of 2.7% among films, against a bar of 2% and 22% for predicting no change", "least_change_taken_as_resolved": "4%"}, "mean coordination number": {"bar": "missed, with an error in a change of 13% (15% among films), against a bar of 10% and 69% for predicting no change", "least_change_taken_as_resolved": "17%"}}}, "atoms_in_the_cell": {"Ga": 7, "Ge": 25, "O": 68, "Ta": 3}, "density_g_per_cm3": 4.295, "youngs_modulus_gpa": 49.38, "mean_coordination": 4.143, "mean_bond_length_angstrom": 1.794, "formation_energy_ev_per_atom": -1.857, "static_dielectric_constant": 7.565, "refractive_index": 1.728, "tauc_gap_ev": 4.519, "bulk_modulus_gpa": 28.769, "shear_modulus_gpa": 20.339, "electronic_dielectric_constant": 2.91, "hse06_gap_between_levels_at_gamma_ev": 4.295, "failures": [], "structure_from_the_learned_potential": {"cubic_cell_side_angstrom": 11.636, "positions_angstrom": {"Ga": [[10.27, 9.601, 5.901], [8.624, 9.965, 8.53], [10.594, 9.075, 2.852], [10.947, 0.185, 3.205], [9.805, 1.189, 8.817], [5.675, 10.635, 3.387], [0.066, 3.286, 4.293]], "Ge": [[4.242, 0.872, 10.796], [0.404, 2.775, 0.918], [2.551, 8.522, 5.747], [1.301, 10.706, 7.471], [9.039, 1.794, 1.48], [7.155, 9.804, 5.58], [5.362, 7.755, 7.196], [9.31, 6.516, 8.448], [2.932, 1.19, 1.933], [5.346, 10.313, 9.12], [9.081, 6.913, 1.372], [5.7, 4.947, 3.752], [4.973, 0.37, 6.629], [6.936, 2.629, 7.874], [7.164, 2.134, 10.748], [1.824, 9.036, 10.294], [0.821, 2.405, 7.426], [7.252, 4.382, 1.282], [2.254, 3.43, 10.06], [11.605, 7.06, 4.903], [3.878, 6.36, 10.919], [11.151, 6.941, 10.735], [1.725, 10.13, 1.465], [6.324, 5.437, 8.97], [4.513, 2.05, 4.224]], "O": [[4.888, 6.45, 3.69], [9.104, 8.512, 2.048], [10.458, 2.175, 0.509], [1.728, 3.553, 8.408], [0.523, 3.922, 2.275], [9.9, 3.645, 4.667], [3.158, 2.389, 3.169], [0.54, 6.246, 0.356], [3.897, 1.371, 5.738], [5.728, 1.491, 10.062], [0.821, 3.568, 11.053], [0.156, 8.53, 10.456], [9.468, 5.805, 6.804], [1.522, 1.452, 0.957], [2.842, 7.597, 10.217], [5.881, 3.74, 8.66], [10.198, 5.897, 2.198], [7.343, 5.239, 4.425], [7.027, 3.791, 11.269], [3.749, 7.638, 6.626], [9.509, 7.071, 11.307], [11.271, 10.308, 7.196], [8.059, 5.504, 9.157], [2.347, 6.167, 2.599], [0.211, 7.733, 3.225], [5.504, 6.254, 10.234], [0.96, 3.037, 5.849], [1.442, 0.785, 7.738], [2.319, 8.526, 1.514], [0.222, 1.67, 3.428], [8.946, 8.194, 8.422], [4.343, 11.364, 8.088], [10.107, 7.875, 5.285], [4.324, 1.219, 0.86], [4.535, 10.767, 10.612], [2.048, 9.751, 8.726], [7.017, 10.685, 8.981], [9.714, 11.182, 9.328], [5.896, 6.118, 7.424], [5.54, 10.642, 5.661], [6.665, 8.235, 6.128], [0.03, 10.419, 1.974], [4.934, 9.229, 2.561], [3.316, 4.719, 10.576], [5.77, 4.178, 2.17], [7.527, 6.095, 1.342], [6.455, 1.254, 6.978], [10.573, 10.328, 4.243], [2.981, 1.819, 10.08], [0.215, 5.425, 4.32], [1.904, 10.441, 11.373], [7.364, 10.098, 3.911], [7.927, 1.127, 0.267], [10.864, 6.146, 9.186], [8.581, 10.234, 6.55], [2.696, 11.19, 2.493], [5.18, 3.584, 4.751], [9.259, 0.565, 2.626], [4.297, 6.799, 0.896], [8.422, 3.33, 2.056], [7.934, 3.408, 6.693], [10.757, 2.392, 7.988], [5.231, 8.629, 8.708], [1.066, 7.646, 6.118], [2.307, 10.223, 6.102], [8.122, 2.137, 9.174], [2.902, 8.42, 4.091], [5.455, 0.804, 3.426]], "Ta": [[0.574, 5.898, 2.24], [8.694, 4.635, 5.568], [3.798, 7.671, 2.555]]}}, "structure_relaxed_by_dft": {"cubic_cell_side_angstrom": 11.501, "positions_angstrom": {"Ga": [[10.149, 9.549, 5.907], [8.577, 9.83, 8.527], [10.397, 8.984, 2.893], [10.797, 0.198, 3.113], [9.757, 1.152, 8.767], [5.631, 10.584, 3.357], [0.151, 3.335, 4.162]], "Ge": [[4.132, 0.78, 10.657], [0.364, 2.604, 1.105], [2.528, 8.503, 5.66], [1.336, 10.636, 7.424], [8.839, 1.747, 1.515], [7.092, 9.705, 5.519], [5.328, 7.61, 7.047], [9.259, 6.385, 8.296], [2.981, 1.173, 1.937], [5.308, 10.112, 9.058], [8.933, 6.847, 1.335], [5.619, 4.966, 3.744], [4.849, 0.303, 6.543], [6.861, 2.503, 7.734], [7.017, 2.029, 10.613], [1.843, 8.949, 10.198], [0.833, 2.404, 7.327], [7.063, 4.328, 1.243], [2.125, 3.362, 10.032], [11.443, 7.019, 4.881], [3.839, 6.249, 10.796], [11.044, 6.873, 10.583], [1.683, 10.058, 1.447], [6.25, 5.29, 8.813], [4.424, 2.119, 4.254]], "O": [[4.874, 6.508, 3.713], [8.921, 8.436, 2.044], [10.283, 2.062, 0.557], [1.636, 3.585, 8.358], [0.595, 3.956, 2.291], [9.825, 3.5, 4.54], [3.085, 2.418, 3.157], [0.603, 6.199, 0.316], [3.784, 1.394, 5.737], [5.62, 1.357, 9.875], [0.718, 3.461, 11.058], [0.156, 8.478, 10.336], [9.467, 5.705, 6.646], [1.623, 1.411, 0.879], [2.823, 7.485, 10.073], [5.781, 3.606, 8.51], [10.087, 5.851, 2.153], [7.302, 5.192, 4.309], [6.847, 3.705, 11.104], [3.706, 7.542, 6.485], [9.392, 7.02, 11.14], [11.149, 10.309, 7.173], [7.992, 5.381, 8.989], [2.383, 6.121, 2.598], [0.221, 7.688, 3.2], [5.449, 6.113, 10.085], [1.023, 2.829, 5.673], [1.503, 0.83, 7.744], [2.278, 8.44, 1.408], [0.159, 1.764, 3.048], [8.983, 8.086, 8.228], [4.288, 11.156, 8.025], [9.926, 7.868, 5.15], [4.365, 1.148, 0.855], [4.431, 10.523, 10.527], [2.082, 9.592, 8.598], [6.975, 10.52, 9.014], [9.661, 11.032, 9.368], [5.827, 5.956, 7.25], [5.403, 10.439, 5.547], [6.664, 8.099, 6.02], [11.469, 10.302, 1.914], [4.911, 9.197, 2.475], [3.232, 4.619, 10.564], [5.592, 4.159, 2.173], [7.378, 6.038, 1.286], [6.392, 1.13, 6.818], [10.526, 10.278, 4.256], [2.916, 1.777, 9.936], [0.23, 5.392, 4.324], [1.873, 10.408, 11.223], [7.342, 10.056, 3.862], [7.734, 1.042, 0.319], [10.801, 6.009, 9.068], [8.466, 10.194, 6.544], [2.65, 11.06, 2.547], [5.072, 3.654, 4.8], [9.051, 0.568, 2.728], [4.319, 6.744, 0.88], [8.242, 3.309, 2.05], [7.851, 3.325, 6.57], [10.612, 2.346, 7.811], [5.246, 8.438, 8.588], [1.006, 7.692, 6.083], [2.329, 10.212, 6.019], [8.031, 2.055, 9.069], [2.821, 8.43, 3.99], [5.377, 0.892, 3.432]], "Ta": [[0.607, 5.908, 2.193], [8.641, 4.526, 5.436], [3.785, 7.644, 2.5]]}}, "run_times": ["melt and quench on the learned potential PET-MAD-S 1.6 (with VASP's single points, to correct its pressure), 6 runs (98 to 103 atoms): 9,445 to 12,781 s each on 4 vCPUs (AMD EPYC, Intel Xeon).", "r²SCAN+rVV10 relaxation in VASP, 6 runs (98 to 103 atoms): 656 to 3,853 s each on 16 vCPUs (AMD EPYC, Intel Xeon).", "r²SCAN response to a field in VASP, 4 runs (98 to 103 atoms): 1,637 to 4,235 s each on 16 vCPUs (AMD EPYC, Intel Xeon).", "r²SCAN+rVV10 force constants in VASP, 4 runs (98 to 103 atoms): 1,333 to 1,620 s each on 16 vCPUs (AMD EPYC, Intel Xeon).", "r²SCAN+rVV10 elastic constants in VASP, 6 runs (98 to 103 atoms): 1,656 to 2,595 s each on 16 vCPUs (AMD EPYC, Intel Xeon).", "HSE06 levels in VASP, 4 runs (98 to 103 atoms): 287 to 586 s each on 16 vCPUs (AMD EPYC, Intel Xeon).", "r²SCAN optical spectrum in VASP, 4 runs (98 to 103 atoms): 843 to 1,729 s each on 16 vCPUs (AMD EPYC, Intel Xeon).", "r²SCAN response to a field in VASP (again, by damped steps, as the Born charges had missed their sum rule), 2 runs (98 atoms): 2,666 to 4,863 s each on 16 vCPUs (AMD EPYC, Intel Xeon)."]}